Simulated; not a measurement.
{"formula": "AgTe", "space_group": "Pnma", "property": "relaxed structure and formation energy", "method": {"name": "r²SCAN+rVV10", "program": "dft"}, "notes": ["The values with spin–orbit coupling rest on a further run, with no atom moved. All the others leave it out.", "The hull is built from a list of measured and predicted phases of these elements, in the same method. Most of those were relaxed by a learned potential and then loosely by DFT, which in a few left the potential's cell as it was.", "In our tests the cohesive energies of 22 transition metals missed by 0.4 eV per atom on average, and a compound carries its elements' errors in proportion.", "A label such as Ag1 counts that element's sites, in the structure's order.", "The formation energy is relative to fcc Ag and trigonal Te.", "r²SCAN+rVV10 puts Cu's and Ag's filled d levels too high, so such a compound's gap is typically 0.6 to 1.1 eV too narrow, and can close."], "caution": "Some of these results are doubtful; see the notes after them.", "structure": {"cell": {"a": 19.889, "b": 8.941, "c": 4.656}, "sites": [["Ag", "4c", 0.0578, 0.25, 0.2099], ["Ag", "4c", 0.3457, 0.25, 0.2155], ["Ag", "8d", 0.0688, 0.4959, 0.6086], ["Te", "4c", 0.2402, 0.25, 0.8109], ["Te", "4c", 0.4746, 0.25, 0.7993], ["Te", "8d", 0.1586, 0.0226, 0.0692]], "relaxed_in": "r²SCAN+rVV10", "before_relaxation": {"source": "a calculated one from the Materials Project", "space_group": "Pnma", "cell": {"a": 20.051, "b": 8.964, "c": 4.784}, "sites": [["Ag", "4c", 0.06, 0.25, 0.2158], ["Ag", "4c", 0.3403, 0.25, 0.1966], ["Ag", "8d", 0.0715, 0.5053, 0.5797], ["Te", "4c", 0.2385, 0.25, 0.7962], ["Te", "4c", 0.4821, 0.25, 0.7945], ["Te", "8d", 0.1571, 0.0191, 0.0411]]}}, "values": {"formation_energy_eV_per_atom": -0.053, "energy_above_hull_meV_per_atom": 8, "cohesive_energy_eV_per_atom": 2.89, "band_gap_eV": 0.54, "gap_is_direct": false, "least_direct_gap_eV": 0.57, "density_g_per_cm3": 7.56, "volume_Å3_per_atom": 25.88, "magnetic_order": "none", "formation_energy_with_spin_orbit_eV_per_atom": -0.046, "band_gap_with_spin_orbit_eV": 0.49, "least_direct_gap_with_spin_orbit_eV": 0.49, "dimensions_of_bonding": 3, "is_polar": false, "nearest_neighbours_Å": {"Ag–Te": 2.8}, "neighbours": {"Ag1": "4 Te (1 at 2.82, 1 at 2.89 and 2 at 2.93 Å) and 6 Ag (2 at 2.89, 2 at 3.50 and 2 at 3.57 Å)", "Ag2": "5 Te at 2.82 to 3.48 Å and 2 Ag at 2.88 Å [1 more Te at 3.74 Å]", "Ag3": "4 Te at 2.80 to 3.09 Å and 5 Ag (3 at 2.88 to 2.92 and 2 at 3.50 to 3.57 Å)", "Te1": "2 Ag at 2.82 and 3.48 Å and 4 Te (2 at 2.87 and 2 at 3.36 Å)", "Te2": "7 Ag at 2.82 to 3.21 Å", "Te3": "4 Ag at 2.80 to 3.09 Å and 2 Te at 2.87 and 3.36 Å"}, "lowest_mixture_of_other_formulas": [{"formula": "Ag2Te", "space_group": "P2_1/c", "share_of_atoms": 0.75, "formation_energy_eV_per_atom": -0.081, "structure_is_from": "the Materials Project"}, {"formula": "Te", "share_of_atoms": 0.25}], "energy_above_that_mixture_meV_per_atom": 8}, "measured": ["Measured at an unlisted temperature: a = 20.100 Å, b = 8.882 Å and c = 4.614 Å (Bindi et al., American Mineralogist 89, 1043, 2004; COD 9003495). The relaxed volume is 0.5% larger. In the measured cell, the relaxed fractional coordinates put every atom within 0.26 Å of its measured place. One Ag atom's 2 nearest Ag in the measured crystal lie at a mean of 3.04 Å, and in the relaxed one the same atoms lie at a mean of 2.88 Å. Either the calculation or the measurement may be at fault, since published coordinates are often much less sure than the cell.", "Measured: band gap 0.73 eV (orthorhombic).", "Measured: density 7.51 g/cm³ (empressite, 298 K, specific gravity).", "Measured: density 7.61 g/cm³ (empressite, calculated from cell, X-ray).", "Measured: density 7.51 g/cm³ (empressite, natural massive mineral).", "Measured: volume 25.74 Å³/atom (diffraction)."], "notes_on_the_results": {"notes": ["DFT reaches this structure both by itself and after a learned potential has taken the relaxation's first steps. No distortion of lower symmetry was looked for, except any that an order of spins or orbitals brings, so the crystal may be unstable against one.", "With a gap as narrow as this crystal's, r²SCAN+rVV10 can put the wrong valley lowest, as it does in Ge.", "Its formula gives only the ratio of its atoms. Judged by their distances, some form Te3 groups.", "Through their 4 Te, Ag1 and Ag3 each share edges with 4 Ag, and corners with 10 Ag (Ag–Te–Ag 76 to 162°). Through its 5 Te, Ag2 shares edges with 2 Ag, and corners with 10 Ag (Ag–Te–Ag 89 to 162°).", "Learned potentials relaxed some other structures of this formula and put them higher, and DFT didn't calculate them, so one may still be lower. The nearest is in space group Pmmn, and is estimated to lie about 45 meV per atom higher.", "The relaxed crystal is itself among the listed phases, one from the Materials Project, and the Materials Project or the COD lists a sample in its space group.", "No moments survive from a start with parallel spins.", "The band gap is indirect, from a point near k = (0, 0, 0.11) to Γ. At their nearest, the two edges' k-points lie 0.15 Å⁻¹ apart. The least direct gap lies at Γ. Here k is in the reciprocal axes of the conventional cell."], "on_the_method": {"known_error": "On compounds with a large volume per atom in our tests, it missed measured formation enthalpies by 0.06 eV per atom and volumes by 1.7% on average. Its competing phases and elements may have used any of our builds. Put on one zero, their energies agreed within 0.13 meV per atom in nine of ten, but about one magnetic run in fifty ended in another state."}}, "run_times": {"relaxation_and_ground_state": ["The learned potential PET-MAD, first guess at the structure, which DFT may not use (32 atoms): 17 s on 4 vCPUs (Intel Xeon).", "r²SCAN+rVV10 single point, 5 runs (32 atoms): from 20 s (12 k-points, spin-polarised) to 24 s (64 k-points) on 16 vCPUs (AMD EPYC), summing to 1.8 min.", "r²SCAN+rVV10 single point (32 atoms, 18 k-points): 34 s on 4 vCPUs (AMD EPYC).", "r²SCAN+rVV10 relaxation, 2 runs (32 atoms): 27 s (12 k-points, 6 steps) and 53 s (24 k-points, 9 steps) on 16 vCPUs (AMD EPYC).", "r²SCAN+rVV10 single point with band energies, 2 runs (32 atoms, 30 k-points): 34 s (bands at 19 k-points) and 42 s (bands at 52 k-points) on 16 vCPUs (AMD EPYC).", "r²SCAN+rVV10+SOC single point with band energies (32 atoms, 18 k-points, bands at 13 k-points): 74 s on 16 vCPUs (AMD EPYC).", "Together these used 94 vCPU-minutes."]}}